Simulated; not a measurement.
{"formula": "C29H20CoN2O3P", "space_group": "C2", "property": "electric field gradients and quadrupole couplings", "method": {"name": "r²SCAN+rVV10", "program": "dft", "known_error": "In our tests on 74 crystals, 83 quadrupole couplings of various elements lay typically 10% from the measured ones, and within 25% four times in five, though small ones can be far off."}, "notes": ["The gradients are for atoms at rest. Vzz is the tensor's principal value of largest size. A coupling is the size of eQVzz/h, for the isotope's tabulated quadrupole moment Q (Stone, IAEA, INDC(NDS)-0833, 2021). A site's number counts its element's sites in the structure's order.", "Our tests had no ²H, and no ¹⁴N in a molecule. Where water or a CH₃, NH₃ or NH₄ group turns, a measured coupling is an average, and can be far smaller.", "The remaining notes are on the crystal's structure and ground state.", "In a crystal of molecules, the gap in r²SCAN+rVV10 was typically 35 to 45% narrower than by G₀W₀ in our tests."], "caution": "Some of these results are doubtful; see the notes after them.", "values": {"sites": {"N": {"Vzz_1e21_V_per_m2": -7.57, "asymmetry": 0.02, "isotope": "14N", "quadrupole_coupling_size_MHz": 3.74, "highest_NQR_line_MHz": 2.82}, "H1": {"Vzz_1e21_V_per_m2": 2.84, "asymmetry": 0.06, "isotope": "2H", "quadrupole_coupling_size_MHz": 0.196, "highest_NQR_line_MHz": 0.15}, "H2": {"Vzz_1e21_V_per_m2": 2.65, "asymmetry": 0.08, "isotope": "2H", "quadrupole_coupling_size_MHz": 0.183, "highest_NQR_line_MHz": 0.141}, "H3": {"Vzz_1e21_V_per_m2": 2.83, "asymmetry": 0.08, "isotope": "2H", "quadrupole_coupling_size_MHz": 0.195, "highest_NQR_line_MHz": 0.15}, "H4": {"Vzz_1e21_V_per_m2": 2.88, "asymmetry": 0.07, "isotope": "2H", "quadrupole_coupling_size_MHz": 0.199, "highest_NQR_line_MHz": 0.153}, "H5": {"Vzz_1e21_V_per_m2": 2.86, "asymmetry": 0.05, "isotope": "2H", "quadrupole_coupling_size_MHz": 0.198, "highest_NQR_line_MHz": 0.151}, "H6": {"Vzz_1e21_V_per_m2": 2.91, "asymmetry": 0.06, "isotope": "2H", "quadrupole_coupling_size_MHz": 0.201, "highest_NQR_line_MHz": 0.154}, "H7": {"Vzz_1e21_V_per_m2": 2.85, "asymmetry": 0.08, "isotope": "2H", "quadrupole_coupling_size_MHz": 0.197, "highest_NQR_line_MHz": 0.152}, "H8": {"Vzz_1e21_V_per_m2": 2.9, "asymmetry": 0.06, "isotope": "2H", "quadrupole_coupling_size_MHz": 0.2, "highest_NQR_line_MHz": 0.153}, "H9": {"Vzz_1e21_V_per_m2": 2.78, "asymmetry": 0.07, "isotope": "2H", "quadrupole_coupling_size_MHz": 0.192, "highest_NQR_line_MHz": 0.147}, "H10": {"Vzz_1e21_V_per_m2": 2.89, "asymmetry": 0.07, "isotope": "2H", "quadrupole_coupling_size_MHz": 0.2, "highest_NQR_line_MHz": 0.153}, "Co": {"Vzz_1e21_V_per_m2": 11.0, "asymmetry": 0.07, "Vzz_axis": "towards a neighbouring C", "isotope": "59Co", "quadrupole_coupling_size_MHz": 111, "highest_NQR_line_MHz": 23.9}, "C1": {"Vzz_1e21_V_per_m2": -6.98, "asymmetry": 0.2}, "C2": {"Vzz_1e21_V_per_m2": 3.08, "asymmetry": 0.04}, "C3": {"Vzz_1e21_V_per_m2": 3.36, "asymmetry": 0.25}, "C4": {"Vzz_1e21_V_per_m2": -6.97, "asymmetry": 0.2}, "C5": {"Vzz_1e21_V_per_m2": -1.82, "asymmetry": 0.57}, "C6": {"Vzz_1e21_V_per_m2": -1.76, "asymmetry": 0.48}, "C7": {"Vzz_1e21_V_per_m2": 3.4, "asymmetry": 0.11}, "C8": {"Vzz_1e21_V_per_m2": 2.86, "asymmetry": 0.22}, "C9": {"Vzz_1e21_V_per_m2": 3.22, "asymmetry": 0.2}, "C10": {"Vzz_1e21_V_per_m2": -4.62, "asymmetry": 0.04}, "C11": {"Vzz_1e21_V_per_m2": 3.33, "asymmetry": 0.19}, "C12": {"Vzz_1e21_V_per_m2": 2.89, "asymmetry": 0.13}, "C13": {"Vzz_1e21_V_per_m2": 3.19, "asymmetry": 0.09}, "C14": {"Vzz_1e21_V_per_m2": 3.12, "asymmetry": 0.06}, "C15": {"Vzz_1e21_V_per_m2": 3.56, "asymmetry": 0.09}, "P": {"Vzz_1e21_V_per_m2": 0.22, "asymmetry": 0.23}, "O1": {"Vzz_1e21_V_per_m2": 2.11, "asymmetry": 0.99, "isotope": "17O", "quadrupole_coupling_size_MHz": 1.31, "highest_NQR_line_MHz": 0.346}, "O2": {"Vzz_1e21_V_per_m2": 2.1, "asymmetry": 0.87, "isotope": "17O", "quadrupole_coupling_size_MHz": 1.3, "highest_NQR_line_MHz": 0.352}}}, "structure": {"cell": {"a": 18.188, "b": 7.065, "c": 12.956, "beta": 134.34}, "sites": [["N", "4c", 0.2237, -0.0073, 0.155], ["H", "4c", 0.048, 0.8056, 0.8097], ["H", "4c", 0.1038, 0.6003, 0.7205], ["H", "4c", 0.1132, 0.0282, 0.5085], ["H", "4c", 0.1044, 0.2743, 0.8035], ["H", "4c", 0.1321, 0.7916, 0.3045], ["H", "4c", 0.1719, 0.3506, 0.0504], ["H", "4c", 0.2014, 0.3678, 0.5986], ["H", "4c", 0.2599, 0.8289, 0.7055], ["H", "4c", 0.2469, 0.0665, 0.9974], ["H", "4c", 0.2572, 0.5766, 0.5103], ["Co", "2a", 0, 0.9846, 0], ["C", "2a", 0, 0.7324, 0], ["C", "4c", 0.0067, 0.7101, 0.2799], ["C", "4c", 0.025, 0.5944, 0.6708], ["C", "4c", 0.0335, 0.1158, 0.1443], ["C", "4c", 0.0453, 0.4677, 0.4425], ["C", "4c", 0.101, 0.1674, 0.6448], ["C", "4c", 0.1081, 0.7024, 0.3447], ["C", "4c", 0.1442, 0.0398, 0.6164], ["C", "4c", 0.1379, 0.1762, 0.7817], ["C", "4c", 0.1378, 0.9853, 0.0949], ["C", "4c", 0.147, 0.4618, 0.5084], ["C", "4c", 0.1781, 0.5803, 0.4593], ["C", "4c", 0.2192, 0.0609, 0.8914], ["C", "4c", 0.2263, 0.9277, 0.7268], ["C", "4c", 0.2359, 0.4395, 0.1357], ["P", "2b", 0, 0.3175, 0.5], ["O", "2a", 0, 0.5706, 0], ["O", "4c", 0.0561, 0.2022, 0.2377]], "relaxed_in": "r²SCAN+rVV10", "starting_structure": "a measured one from the Crystallography Open Database"}, "ground_state": {"method": "r²SCAN+rVV10", "program": "dft", "energy_above_hull_meV_per_atom": 290, "magnetic_order": "none"}, "notes_on_the_results": {"notes": ["By Löwdin's projections, Co's d orbitals hold 7.72 electrons, and dxy + dx²−y² − (dxz + dyz)/2 − dz² is +0.35, with z along the axis of Vzz. These counts move charge from anions to cations, so they compare only between sites with like neighbours, and to about 0.03 electron. A positive imbalance makes Vzz more positive, but uneven p orbitals, which aren't counted, often outweigh it.", "Where the asymmetry is near 1, Vzz's sign and axis say little.", "The remaining notes are on the crystal's structure and ground state.", "Its volume ends 5% smaller than in the measured structure from which it began. The calculation leaves out thermal and zero-point expansion."]}, "run_times": {"this_property": ["r²SCAN+rVV10 single point with electric field gradients (56 atoms, 72 k-points): 34 s on 16 vCPUs (AMD EPYC).", "r²SCAN+rVV10 single point (56 atoms, 72 k-points): 44 s on 16 vCPUs (AMD EPYC).", "Together these used 21 vCPU-minutes."]}}